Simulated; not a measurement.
{"series": "A free film of polar orthorhombic (Pca2₁) HfO2 with (001) faces, 6 layers of cations thick, in a 1×2 cell, at its crystal's own lattice, with n × (OH⁻ added on the polarisation's positive face and H⁺ added on its negative one) in the cell", "what_changes": "the number n", "about": "These values are gathered from the members' own records, and the series may have further members that aren't given here. A pair of members is compared in the methods that have both. The methods disagree on it if two put it in opposite orders, each by more than any stated margin, and it's otherwise too close to tell if one is within that margin. Signs are counted likewise. A percentage is null where the mean size is within the margin. Agreement between methods doesn't show that they're right.", "quantities": [{"quantity": "the film's energy over the compound's usual crystal, against free H2O at 0 K, in meV per cation", "methods_and_checks": ["Single points, in VASP unless another code is named, on r²SCAN+rVV10 structures that the learned potential PET-MAD searched, at 0 K with static nuclei. One-shot HSE06 is HSE06's energy and levels on r²SCAN+rVV10's orbitals, without self-consistency. It hasn't been checked against measurements. A search with twice the effort, from another seed, found a lower form, by over 0.02 J/m², in 3 of 34 films with an ending or moved ions that keep their phase. The largest gain was 0.09 J/m², or 8% of their mean surface energy. The records give the forms so found, but a film with no such start may have missed as much."], "members": [{"member": "n = 1", "note": "Its faces have over 11 μC/cm² of uncancelled charge.", "r²SCAN+rVV10": 564.2, "r²SCAN": 509.4, "PBEsol": 479.0, "LDA": 524.6, "one-shot HSE06": 478.7, "HSE06": 477.4}, {"member": "n = 2", "r²SCAN+rVV10": 447.5, "r²SCAN": 408.2, "PBEsol": 384.5, "LDA": 406.8, "one-shot HSE06": 395.5, "HSE06": 394.8}, {"member": "n = 3", "note": "Its faces have over 11 μC/cm² of uncancelled charge. It seems to have split into two opposed polar domains, so no shift is given.", "r²SCAN+rVV10": 329.4, "r²SCAN": 292.1, "PBEsol": 273.6, "LDA": 282.3, "one-shot HSE06": 284.9, "HSE06": 284.3}], "agreement": {"margin": 3.0, "all methods": {"on_each_member's_sign": {"agree": 3, "disagree": 0}, "on_each_pair's_order": {"agree": 3, "disagree": 0}}, "r²SCAN against r²SCAN+rVV10": {"on_each_member's_sign": {"agree": 3, "disagree": 0}, "on_each_pair's_order": {"agree": 3, "disagree": 0}, "mean_difference": -43.8, "mean_absolute_difference_as_percent_of_the_mean_size": 9.8, "mean_absolute_difference_in_changes_between_members_as_percent_of_their_mean_size": 7.5}, "PBEsol against r²SCAN+rVV10": {"on_each_member's_sign": {"agree": 3, "disagree": 0}, "on_each_pair's_order": {"agree": 3, "disagree": 0}, "mean_difference": -68.0, "mean_absolute_difference_as_percent_of_the_mean_size": 15.2, "mean_absolute_difference_in_changes_between_members_as_percent_of_their_mean_size": 12.5}, "LDA against r²SCAN+rVV10": {"on_each_member's_sign": {"agree": 3, "disagree": 0}, "on_each_pair's_order": {"agree": 3, "disagree": 0}, "mean_difference": -42.5, "mean_absolute_difference_as_percent_of_the_mean_size": 9.5, "mean_absolute_difference_in_changes_between_members_as_percent_of_their_mean_size": 3.2}, "one-shot HSE06 against r²SCAN+rVV10": {"on_each_member's_sign": {"agree": 3, "disagree": 0}, "on_each_pair's_order": {"agree": 3, "disagree": 0}, "mean_difference": -60.7, "mean_absolute_difference_as_percent_of_the_mean_size": 13.6, "mean_absolute_difference_in_changes_between_members_as_percent_of_their_mean_size": 17.5}, "HSE06 against r²SCAN+rVV10": {"on_each_member's_sign": {"agree": 3, "disagree": 0}, "on_each_pair's_order": {"agree": 3, "disagree": 0}, "mean_difference": -61.5, "mean_absolute_difference_as_percent_of_the_mean_size": 13.8, "mean_absolute_difference_in_changes_between_members_as_percent_of_their_mean_size": 17.8}}}, {"quantity": "the film's gap, in eV", "methods_and_checks": ["Single points, in VASP unless another code is named, on r²SCAN+rVV10 structures that the learned potential PET-MAD searched, at 0 K with static nuclei. One-shot HSE06 is HSE06's energy and levels on r²SCAN+rVV10's orbitals, without self-consistency. The crystals' ionisation energies in HSE06, one-shot or self-consistent, against 9 from photoemission on oxides and GaN: 7% off on average (our mark is 10%), and 3 are too large in size; the changes between them are 71% off (mark 50%), and 24 of 27 go the right way. This missed our marks. A search with twice the effort, from another seed, found a lower form, by over 0.02 J/m², in 3 of 34 films with an ending or moved ions that keep their phase. The largest gain was 0.09 J/m², or 8% of their mean surface energy. The records give the forms so found, but a film with no such start may have missed as much. With hydrogen on the faces, the levels depend on which of several nearly tied arrangements is lowest. In 33 of our first 94 watered films with several forms, those within 0.1 eV of each other differed by over 0.5 eV in the vacuum's step, and by up to 1.9 eV, or 30% of an ionisation energy. One-shot gaps are wider than self-consistent ones by 10% in TiO2, 32% in CeO2, and within 5% of them in our other compounds that had both."], "members": [{"member": "n = 1", "note": "Its faces have over 11 μC/cm² of uncancelled charge.", "r²SCAN+rVV10": 4.3, "one-shot HSE06": 5.53, "HSE06": 5.4}, {"member": "n = 2", "r²SCAN+rVV10": 4.19, "one-shot HSE06": 5.26, "HSE06": 5.07}, {"member": "n = 3", "note": "Its faces have over 11 μC/cm² of uncancelled charge. It seems to have split into two opposed polar domains, so no shift is given.", "r²SCAN+rVV10": 4.83, "one-shot HSE06": 6.08, "HSE06": 5.98}], "agreement": {"margin": 0.05, "all methods": {"on_each_member's_sign": {"agree": 3, "disagree": 0}, "on_each_pair's_order": {"agree": 3, "disagree": 0}}, "one-shot HSE06 against r²SCAN+rVV10": {"on_each_member's_sign": {"agree": 3, "disagree": 0}, "on_each_pair's_order": {"agree": 3, "disagree": 0}, "mean_difference": 1.18, "mean_absolute_difference_as_percent_of_the_mean_size": 26.7, "mean_absolute_difference_in_changes_between_members_as_percent_of_their_mean_size": 28.1}, "HSE06 against r²SCAN+rVV10": {"on_each_member's_sign": {"agree": 3, "disagree": 0}, "on_each_pair's_order": {"agree": 3, "disagree": 0}, "mean_difference": 1.04, "mean_absolute_difference_as_percent_of_the_mean_size": 23.5, "mean_absolute_difference_in_changes_between_members_as_percent_of_their_mean_size": 42.2}}}, {"quantity": "the vacuum's level beside the polarisation's negative face, over that beside its positive one, in eV", "methods_and_checks": ["Single points, in VASP unless another code is named, on r²SCAN+rVV10 structures that the learned potential PET-MAD searched, at 0 K with static nuclei. One-shot HSE06 is HSE06's energy and levels on r²SCAN+rVV10's orbitals, without self-consistency. It hasn't been checked against measurements. A search with twice the effort, from another seed, found a lower form, by over 0.02 J/m², in 3 of 34 films with an ending or moved ions that keep their phase. The largest gain was 0.09 J/m², or 8% of their mean surface energy. The records give the forms so found, but a film with no such start may have missed as much. With hydrogen on the faces, the levels depend on which of several nearly tied arrangements is lowest. In 33 of our first 94 watered films with several forms, those within 0.1 eV of each other differed by over 0.5 eV in the vacuum's step, and by up to 1.9 eV, or 30% of an ionisation energy."], "members": [{"member": "n = 1", "note": "Its faces have over 11 μC/cm² of uncancelled charge.", "r²SCAN+rVV10": -0.75, "r²SCAN": -0.75, "PBEsol": -0.73, "LDA": -0.73}, {"member": "n = 2", "r²SCAN+rVV10": -1.07, "r²SCAN": -1.07, "PBEsol": -1.03, "LDA": -1.05}, {"member": "n = 3", "note": "Its faces have over 11 μC/cm² of uncancelled charge. It seems to have split into two opposed polar domains, so no shift is given.", "r²SCAN+rVV10": -0.57, "r²SCAN": -0.57, "PBEsol": -0.56, "LDA": -0.57}], "agreement": {"margin": 0.05, "all methods": {"on_each_member's_sign": {"agree": 3, "disagree": 0}, "on_each_pair's_order": {"agree": 3, "disagree": 0}}, "r²SCAN against r²SCAN+rVV10": {"on_each_member's_sign": {"agree": 3, "disagree": 0}, "on_each_pair's_order": {"agree": 3, "disagree": 0}, "mean_difference": 0.0, "mean_absolute_difference_as_percent_of_the_mean_size": 0.0, "mean_absolute_difference_in_changes_between_members_as_percent_of_their_mean_size": 0.0}, "PBEsol against r²SCAN+rVV10": {"on_each_member's_sign": {"agree": 3, "disagree": 0}, "on_each_pair's_order": {"agree": 3, "disagree": 0}, "mean_difference": 0.0233, "mean_absolute_difference_as_percent_of_the_mean_size": 2.9, "mean_absolute_difference_in_changes_between_members_as_percent_of_their_mean_size": 6.0}, "LDA against r²SCAN+rVV10": {"on_each_member's_sign": {"agree": 3, "disagree": 0}, "on_each_pair's_order": {"agree": 3, "disagree": 0}, "mean_difference": 0.0133, "mean_absolute_difference_as_percent_of_the_mean_size": 1.7, "mean_absolute_difference_in_changes_between_members_as_percent_of_their_mean_size": 4.0}}}, {"quantity": "the polar shift in the film's middle, as a percentage of the crystal's", "methods_and_checks": ["Single points, in VASP unless another code is named, on r²SCAN+rVV10 structures that the learned potential PET-MAD searched, at 0 K with static nuclei. One-shot HSE06 is HSE06's energy and levels on r²SCAN+rVV10's orbitals, without self-consistency. It hasn't been checked against measurements. A search with twice the effort, from another seed, found a lower form, by over 0.02 J/m², in 3 of 34 films with an ending or moved ions that keep their phase. The largest gain was 0.09 J/m², or 8% of their mean surface energy. The records give the forms so found, but a film with no such start may have missed as much. With hydrogen on the faces, the levels depend on which of several nearly tied arrangements is lowest. In 33 of our first 94 watered films with several forms, those within 0.1 eV of each other differed by over 0.5 eV in the vacuum's step, and by up to 1.9 eV, or 30% of an ionisation energy."], "members": [{"member": "n = 1", "note": "Its faces have over 11 μC/cm² of uncancelled charge.", "r²SCAN+rVV10": 64.0}, {"member": "n = 2", "r²SCAN+rVV10": 109.0}, {"member": "n = 3", "note": "Its faces have over 11 μC/cm² of uncancelled charge. It seems to have split into two opposed polar domains, so no shift is given."}]}]}